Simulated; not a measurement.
{"series": "Monolayers of SnS's type, with Si and X above, Ge and Se below", "what_changes": "the element X", "about": "These values are gathered from the members' own records, and the series may have further members that aren't given here. A pair of members is compared in the methods that have both. The methods disagree on it if two put it in opposite orders, each by more than any stated margin, and it's otherwise too close to tell if one is within that margin. Signs are counted likewise. A percentage is null where the mean size is within the margin. Agreement between methods doesn't show that they're right.", "quantities": [{"quantity": "the size of the polarisation along x, in pC/m", "methods_and_checks": ["Plane-wave PAW DFT in VASP, for free-standing layers with static nuclei, each in its method's own structure. Any values in HSE06 or the RPA are instead single points on the r²SCAN+rVV10 structures. Each layer's type of structure is assumed, and it may never have been made in that form. The layer has two puckered planes, in a rectangular cell of 4 atoms. Its polar shift is the metals' along x (armchair), against the chalcogens that they face across the layer. The barrier is the top of the path over the polar form, with that form's lattice held. A free lattice could instead turn its polar axis by way of the form with the shift along the diagonal, which lies far lower. Polarisations, energies and gaps weren't checked against measurements. r²SCAN+rVV10's polar displacements are 21% off those measured in bulk crystals."], "members": [{"member": "SiGeSeTe (Si and Te above, Ge and Se below)", "note": "In r²SCAN+rVV10, r²SCAN, PBEsol and LDA another form lies lower. In r²SCAN+rVV10, PBEsol and LDA its energies are single points with 20×20 k-points, which is finer than in most cases. Its own record lists a doubt.", "r²SCAN+rVV10": 457.0, "r²SCAN": 479.0, "PBEsol": 327.0, "LDA": 329.0, "HSE06": 447.0}, {"member": "SiGeSe₂ (Si and Se above, Ge and Se below)", "note": "In r²SCAN+rVV10, r²SCAN, PBEsol and LDA another form lies lower. In PBEsol and LDA its energies are single points with 20×20 k-points, which is finer than in most cases. Its own record lists a doubt.", "r²SCAN+rVV10": 558.0, "r²SCAN": 564.0, "PBEsol": 339.0, "LDA": 338.0, "HSE06": 555.0}], "agreement": {"margin": 2.0, "all methods": {"on_each_member's_sign": {"agree": 2, "disagree": 0}, "on_each_pair's_order": {"agree": 1, "disagree": 0}}, "r²SCAN against r²SCAN+rVV10": {"on_each_member's_sign": {"agree": 2, "disagree": 0}, "on_each_pair's_order": {"agree": 1, "disagree": 0}, "mean_difference": 14.0, "mean_absolute_difference_as_percent_of_the_mean_size": 2.8, "mean_absolute_difference_in_changes_between_members_as_percent_of_their_mean_size": 15.8}, "PBEsol against r²SCAN+rVV10": {"on_each_member's_sign": {"agree": 2, "disagree": 0}, "on_each_pair's_order": {"agree": 1, "disagree": 0}, "mean_difference": -174.0, "mean_absolute_difference_as_percent_of_the_mean_size": 34.4, "mean_absolute_difference_in_changes_between_members_as_percent_of_their_mean_size": 88.1}, "LDA against r²SCAN+rVV10": {"on_each_member's_sign": {"agree": 2, "disagree": 0}, "on_each_pair's_order": {"agree": 1, "disagree": 0}, "mean_difference": -174.0, "mean_absolute_difference_as_percent_of_the_mean_size": 34.3, "mean_absolute_difference_in_changes_between_members_as_percent_of_their_mean_size": 91.1}, "HSE06 against r²SCAN+rVV10": {"on_each_member's_sign": {"agree": 2, "disagree": 0}, "on_each_pair's_order": {"agree": 1, "disagree": 0}, "mean_difference": -6.5, "mean_absolute_difference_as_percent_of_the_mean_size": 1.3, "mean_absolute_difference_in_changes_between_members_as_percent_of_their_mean_size": 6.9}}}, {"quantity": "the barrier to uniform reversal with the lattice held, in meV per cell", "methods_and_checks": ["Plane-wave PAW DFT in VASP, for free-standing layers with static nuclei, each in its method's own structure. Any values in HSE06 or the RPA are instead single points on the r²SCAN+rVV10 structures. Each layer's type of structure is assumed, and it may never have been made in that form. The layer has two puckered planes, in a rectangular cell of 4 atoms. Its polar shift is the metals' along x (armchair), against the chalcogens that they face across the layer. The barrier is the top of the path over the polar form, with that form's lattice held. A free lattice could instead turn its polar axis by way of the form with the shift along the diagonal, which lies far lower. Polarisations, energies and gaps weren't checked against measurements. r²SCAN+rVV10's polar displacements are 21% off those measured in bulk crystals."], "members": [{"member": "SiGeSeTe (Si and Te above, Ge and Se below)", "note": "In r²SCAN+rVV10, r²SCAN, PBEsol and LDA another form lies lower. In r²SCAN+rVV10, PBEsol and LDA its energies are single points with 20×20 k-points, which is finer than in most cases. Its own record lists a doubt.", "r²SCAN+rVV10": 194.11, "r²SCAN": 286.69, "PBEsol": 20.03, "LDA": 18.01, "HSE06": 205.63}, {"member": "SiGeSe₂ (Si and Se above, Ge and Se below)", "note": "In r²SCAN+rVV10, r²SCAN, PBEsol and LDA another form lies lower. In PBEsol and LDA its energies are single points with 20×20 k-points, which is finer than in most cases. Its own record lists a doubt.", "r²SCAN+rVV10": 686.65, "r²SCAN": 771.68, "PBEsol": 44.15, "LDA": 38.03, "HSE06": 689.36}], "agreement": {"margin": 0.5, "all methods": {"on_each_member's_sign": {"agree": 2, "disagree": 0}, "on_each_pair's_order": {"agree": 1, "disagree": 0}}, "r²SCAN against r²SCAN+rVV10": {"on_each_member's_sign": {"agree": 2, "disagree": 0}, "on_each_pair's_order": {"agree": 1, "disagree": 0}, "mean_difference": 88.8, "mean_absolute_difference_as_percent_of_the_mean_size": 20.2, "mean_absolute_difference_in_changes_between_members_as_percent_of_their_mean_size": 1.5}, "PBEsol against r²SCAN+rVV10": {"on_each_member's_sign": {"agree": 2, "disagree": 0}, "on_each_pair's_order": {"agree": 1, "disagree": 0}, "mean_difference": -408.0, "mean_absolute_difference_as_percent_of_the_mean_size": 92.7, "mean_absolute_difference_in_changes_between_members_as_percent_of_their_mean_size": 95.1}, "LDA against r²SCAN+rVV10": {"on_each_member's_sign": {"agree": 2, "disagree": 0}, "on_each_pair's_order": {"agree": 1, "disagree": 0}, "mean_difference": -412.0, "mean_absolute_difference_as_percent_of_the_mean_size": 93.6, "mean_absolute_difference_in_changes_between_members_as_percent_of_their_mean_size": 95.9}, "HSE06 against r²SCAN+rVV10": {"on_each_member's_sign": {"agree": 2, "disagree": 0}, "on_each_pair's_order": {"agree": 1, "disagree": 0}, "mean_difference": 7.12, "mean_absolute_difference_as_percent_of_the_mean_size": 1.6, "mean_absolute_difference_in_changes_between_members_as_percent_of_their_mean_size": 1.8}}}, {"quantity": "the energy with no polar shift over the polar form's, on that form's lattice, in meV per cell", "methods_and_checks": ["Plane-wave PAW DFT in VASP, for free-standing layers with static nuclei, each in its method's own structure. Any values in HSE06 or the RPA are instead single points on the r²SCAN+rVV10 structures. Each layer's type of structure is assumed, and it may never have been made in that form. The layer has two puckered planes, in a rectangular cell of 4 atoms. Its polar shift is the metals' along x (armchair), against the chalcogens that they face across the layer. The barrier is the top of the path over the polar form, with that form's lattice held. A free lattice could instead turn its polar axis by way of the form with the shift along the diagonal, which lies far lower. Polarisations, energies and gaps weren't checked against measurements. r²SCAN+rVV10's polar displacements are 21% off those measured in bulk crystals."], "members": [{"member": "SiGeSeTe (Si and Te above, Ge and Se below)", "note": "In r²SCAN+rVV10, r²SCAN, PBEsol and LDA another form lies lower. In r²SCAN+rVV10, PBEsol and LDA its energies are single points with 20×20 k-points, which is finer than in most cases. Its own record lists a doubt.", "r²SCAN+rVV10": 229.7, "r²SCAN": 339.96, "PBEsol": 30.96, "LDA": 28.43, "HSE06": 247.23}, {"member": "SiGeSe₂ (Si and Se above, Ge and Se below)", "note": "In r²SCAN+rVV10, r²SCAN, PBEsol and LDA another form lies lower. In PBEsol and LDA its energies are single points with 20×20 k-points, which is finer than in most cases. Its own record lists a doubt.", "r²SCAN+rVV10": 890.49, "r²SCAN": 1041.93, "PBEsol": 59.31, "LDA": 52.06, "HSE06": 896.77}], "agreement": {"margin": 0.5, "all methods": {"on_each_member's_sign": {"agree": 2, "disagree": 0}, "on_each_pair's_order": {"agree": 1, "disagree": 0}}, "r²SCAN against r²SCAN+rVV10": {"on_each_member's_sign": {"agree": 2, "disagree": 0}, "on_each_pair's_order": {"agree": 1, "disagree": 0}, "mean_difference": 131.0, "mean_absolute_difference_as_percent_of_the_mean_size": 23.4, "mean_absolute_difference_in_changes_between_members_as_percent_of_their_mean_size": 6.2}, "PBEsol against r²SCAN+rVV10": {"on_each_member's_sign": {"agree": 2, "disagree": 0}, "on_each_pair's_order": {"agree": 1, "disagree": 0}, "mean_difference": -515.0, "mean_absolute_difference_as_percent_of_the_mean_size": 91.9, "mean_absolute_difference_in_changes_between_members_as_percent_of_their_mean_size": 95.7}, "LDA against r²SCAN+rVV10": {"on_each_member's_sign": {"agree": 2, "disagree": 0}, "on_each_pair's_order": {"agree": 1, "disagree": 0}, "mean_difference": -520.0, "mean_absolute_difference_as_percent_of_the_mean_size": 92.8, "mean_absolute_difference_in_changes_between_members_as_percent_of_their_mean_size": 96.4}, "HSE06 against r²SCAN+rVV10": {"on_each_member's_sign": {"agree": 2, "disagree": 0}, "on_each_pair's_order": {"agree": 1, "disagree": 0}, "mean_difference": 11.9, "mean_absolute_difference_as_percent_of_the_mean_size": 2.1, "mean_absolute_difference_in_changes_between_members_as_percent_of_their_mean_size": 1.7}}}, {"quantity": "the polar shift along x, in Å", "methods_and_checks": ["Plane-wave PAW DFT in VASP, for free-standing layers with static nuclei, each in its method's own structure. Any values in HSE06 or the RPA are instead single points on the r²SCAN+rVV10 structures. Each layer's type of structure is assumed, and it may never have been made in that form. The layer has two puckered planes, in a rectangular cell of 4 atoms. Its polar shift is the metals' along x (armchair), against the chalcogens that they face across the layer. The barrier is the top of the path over the polar form, with that form's lattice held. A free lattice could instead turn its polar axis by way of the form with the shift along the diagonal, which lies far lower. Polarisations, energies and gaps weren't checked against measurements. r²SCAN+rVV10's polar displacements are 21% off those measured in bulk crystals."], "members": [{"member": "SiGeSeTe (Si and Te above, Ge and Se below)", "note": "In r²SCAN+rVV10, r²SCAN, PBEsol and LDA another form lies lower. In r²SCAN+rVV10, PBEsol and LDA its energies are single points with 20×20 k-points, which is finer than in most cases. Its own record lists a doubt.", "r²SCAN+rVV10": 0.418, "r²SCAN": 0.484, "PBEsol": 0.235, "LDA": 0.227}, {"member": "SiGeSe₂ (Si and Se above, Ge and Se below)", "note": "In r²SCAN+rVV10, r²SCAN, PBEsol and LDA another form lies lower. In PBEsol and LDA its energies are single points with 20×20 k-points, which is finer than in most cases. Its own record lists a doubt.", "r²SCAN+rVV10": 0.682, "r²SCAN": 0.735, "PBEsol": 0.283, "LDA": 0.27}], "agreement": {"margin": 0.01, "all methods": {"on_each_member's_sign": {"agree": 2, "disagree": 0}, "on_each_pair's_order": {"agree": 1, "disagree": 0}}, "r²SCAN against r²SCAN+rVV10": {"on_each_member's_sign": {"agree": 2, "disagree": 0}, "on_each_pair's_order": {"agree": 1, "disagree": 0}, "mean_difference": 0.0595, "mean_absolute_difference_as_percent_of_the_mean_size": 10.8, "mean_absolute_difference_in_changes_between_members_as_percent_of_their_mean_size": 4.9}, "PBEsol against r²SCAN+rVV10": {"on_each_member's_sign": {"agree": 2, "disagree": 0}, "on_each_pair's_order": {"agree": 1, "disagree": 0}, "mean_difference": -0.291, "mean_absolute_difference_as_percent_of_the_mean_size": 52.9, "mean_absolute_difference_in_changes_between_members_as_percent_of_their_mean_size": 81.8}, "LDA against r²SCAN+rVV10": {"on_each_member's_sign": {"agree": 2, "disagree": 0}, "on_each_pair's_order": {"agree": 1, "disagree": 0}, "mean_difference": -0.301, "mean_absolute_difference_as_percent_of_the_mean_size": 54.8, "mean_absolute_difference_in_changes_between_members_as_percent_of_their_mean_size": 83.7}}}, {"quantity": "the gap, in eV", "methods_and_checks": ["Plane-wave PAW DFT in VASP, for free-standing layers with static nuclei, each in its method's own structure. Any values in HSE06 or the RPA are instead single points on the r²SCAN+rVV10 structures. Each layer's type of structure is assumed, and it may never have been made in that form. The layer has two puckered planes, in a rectangular cell of 4 atoms. Its polar shift is the metals' along x (armchair), against the chalcogens that they face across the layer. The barrier is the top of the path over the polar form, with that form's lattice held. A free lattice could instead turn its polar axis by way of the form with the shift along the diagonal, which lies far lower. Polarisations, energies and gaps weren't checked against measurements. r²SCAN+rVV10's polar displacements are 21% off those measured in bulk crystals."], "members": [{"member": "SiGeSeTe (Si and Te above, Ge and Se below)", "note": "In r²SCAN+rVV10, r²SCAN, PBEsol and LDA another form lies lower. In r²SCAN+rVV10, PBEsol and LDA its energies are single points with 20×20 k-points, which is finer than in most cases. Its own record lists a doubt.", "r²SCAN+rVV10": 0.736, "r²SCAN": 0.85, "PBEsol": 0.251, "PBEsol with spin–orbit coupling": 0.212, "LDA": 0.203, "HSE06": 0.932}, {"member": "SiGeSe₂ (Si and Se above, Ge and Se below)", "note": "In r²SCAN+rVV10, r²SCAN, PBEsol and LDA another form lies lower. In PBEsol and LDA its energies are single points with 20×20 k-points, which is finer than in most cases. Its own record lists a doubt.", "r²SCAN+rVV10": 1.538, "r²SCAN": 1.675, "PBEsol": 0.599, "PBEsol with spin–orbit coupling": 0.568, "LDA": 0.565, "HSE06": 1.898}], "agreement": {"margin": 0.02, "all methods": {"on_each_member's_sign": {"agree": 2, "disagree": 0}, "on_each_pair's_order": {"agree": 1, "disagree": 0}}, "r²SCAN against r²SCAN+rVV10": {"on_each_member's_sign": {"agree": 2, "disagree": 0}, "on_each_pair's_order": {"agree": 1, "disagree": 0}, "mean_difference": 0.126, "mean_absolute_difference_as_percent_of_the_mean_size": 11.0, "mean_absolute_difference_in_changes_between_members_as_percent_of_their_mean_size": 2.9}, "PBEsol against r²SCAN+rVV10": {"on_each_member's_sign": {"agree": 2, "disagree": 0}, "on_each_pair's_order": {"agree": 1, "disagree": 0}, "mean_difference": -0.712, "mean_absolute_difference_as_percent_of_the_mean_size": 62.6, "mean_absolute_difference_in_changes_between_members_as_percent_of_their_mean_size": 56.6}, "PBEsol with spin–orbit coupling against r²SCAN+rVV10": {"on_each_member's_sign": {"agree": 2, "disagree": 0}, "on_each_pair's_order": {"agree": 1, "disagree": 0}, "mean_difference": -0.747, "mean_absolute_difference_as_percent_of_the_mean_size": 65.7, "mean_absolute_difference_in_changes_between_members_as_percent_of_their_mean_size": 55.6}, "LDA against r²SCAN+rVV10": {"on_each_member's_sign": {"agree": 2, "disagree": 0}, "on_each_pair's_order": {"agree": 1, "disagree": 0}, "mean_difference": -0.753, "mean_absolute_difference_as_percent_of_the_mean_size": 66.2, "mean_absolute_difference_in_changes_between_members_as_percent_of_their_mean_size": 54.9}, "HSE06 against r²SCAN+rVV10": {"on_each_member's_sign": {"agree": 2, "disagree": 0}, "on_each_pair's_order": {"agree": 1, "disagree": 0}, "mean_difference": 0.278, "mean_absolute_difference_as_percent_of_the_mean_size": 24.5, "mean_absolute_difference_in_changes_between_members_as_percent_of_their_mean_size": 20.4}}}]}